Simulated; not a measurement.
{"formula": "Rb2Na2PaSe4", "space_group": "C2/m", "property": "band gap", "method": {"name": "HSE06, without phonons or spin–orbit coupling", "program": "dft", "known_error": "We have no test on such magnets, and in our tests on four magnetic dioxides of actinides HSE06 missed the measured gap by 0.3 eV on average."}, "notes": ["Whether the gap is direct is judged in the zone of the magnetic cell, which is twice as large as the crystal's primitive cell and folds its bands.", "Spin–orbit coupling, which is left out, splits a partly filled f shell, and may change this gap markedly.", "The remaining notes are on the crystal's structure and ground state.", "Few compounds of Pa have been made, so a missing competing phase is likelier than usual.", "A partly filled 5f shell has several states in r²SCAN, and a calculation can end in one that is up to 0.1 eV per atom above the lowest, with another gap and another ranking of the magnetic orders.", "r²SCAN puts the filled 5f levels of protactinium too high and the empty ones too low, so the real gap may be much wider than r²SCAN's.", "r²SCAN+rVV10 can choose the wrong magnetic order, or give one to a crystal that really has none."], "caution": "The crystal's structure or ground state is in some doubt; see the notes after the results.", "values": {"band_gap_eV": 2.48, "gap_type": "indirect, but nearly direct", "least_direct_gap_eV": 2.49, "band_gap_with_spin_orbit_eV": null}, "structure": {"cell": {"a": 16.365, "b": 4.428, "c": 8.103, "beta": 111.42}, "sites": [["Rb", "4i", 0.1375, 0, 0.5587], ["Na", "4i", 0.3194, 0, 0.0246], ["Pa", "2a", 0, 0, 0], ["Se", "4i", 0.1882, 0, 0.1829], ["Se", "4i", 0.4946, 0, 0.2345]], "relaxed_in": "r²SCAN+rVV10", "starting_structure": "a calculated one from the Alexandria database"}, "ground_state": {"method": "r²SCAN+rVV10", "program": "dft", "energy_above_hull_meV_per_atom": 46, "band_gap_eV": 0.93, "band_gap_with_spin_orbit_eV": 0.79, "magnetic_order": "antiferromagnetic"}, "notes_on_the_results": {"notes": ["HSE06 with spin–orbit coupling isn't set up here for magnets. The change that the coupling makes in r²SCAN+rVV10 would leave a gap of 2.33 eV, but what it does to this partly filled shell there needn't hold in HSE06.", "The remaining notes are on the crystal's structure and ground state.", "The ground state's moments on protactinium are the spins alone, without the orbital moments that spin–orbit coupling brings. The real moments on protactinium, and their order, may be quite different, or they may vanish."]}, "run_times": {"this_property": ["HSE06 single point with band energies, 2 runs (18 atoms, 3×3×3 k-mesh, bands at 9 k-points, spin-polarised): 14 to 16 min each on 32 vCPUs (Intel Xeon).", "PBEsol+U single point, with its SCF unconverged (18 atoms, 8 k-points, spin-polarised): 1.7 min on 4 vCPUs (Intel Xeon).", "PBEsol+U single point, 2 runs (18 atoms, 8 k-points, spin-polarised): 24 to 63 s each on 4 vCPUs (Intel Xeon).", "PBEsol+U search for the lowest filling of the orbitals (18 atoms, 8 k-points, spin-polarised, light settings): 5.6 min on 4 vCPUs (Intel Xeon).", "Together these used 17 vCPU-hours."]}}